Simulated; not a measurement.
{"series": "Ions by the loss of NiPr2 from MMe(NiPr2), in the gas", "what_changes": "the central atom, M", "about": "These values are gathered from the members' own records, and the series may have further members that aren't given here. A pair of members is compared in the methods that have both. The methods disagree on it if two put it in opposite orders, each by more than any stated margin, and it's otherwise too close to tell if one is within that margin. Signs are counted likewise. A percentage is null where the mean size is within the margin. Agreement between methods doesn't show that they're right.", "quantities": [{"quantity": "the threshold at 0 K of dissociative attachment, with the electron on what is lost, in eV", "methods_and_checks": ["A threshold is the least energy that an electron has to bring for the parts at rest, with no barrier or resonance calculated, and a negative one means that the step gives out energy. Single points in PySCF, in a triple-zeta basis with diffuse functions (quadruple zeta for CCSD(T)), on ωB97X-D3(BJ) structures, with a shared spin–orbit shift and, unless the value is vertical, zero-point energy. A member may never have been made. Each ion has the lowest form that any start reached. Other isomers weren't searched for, and may lie lower. Thresholds of attachment aren't checked against measurements."], "members": [{"member": "e⁻ + ZnMe(NiPr2) → ZnMe + NiPr2⁻", "ωB97M-V": 2.37, "PBE0-D3(BJ)": 2.32, "r²SCAN-D4": 2.26, "B2GP-PLYP-D3(BJ)": 2.41}, {"member": "e⁻ + AlMe(NiPr2) → AlMe + NiPr2⁻", "ωB97M-V": 1.41, "PBE0-D3(BJ)": 1.71, "r²SCAN-D4": 1.76, "B2GP-PLYP-D3(BJ)": 1.63, "CCSD(T)": 1.5}, {"member": "e⁻ + GaMe(NiPr2) → GaMe + NiPr2⁻", "ωB97M-V": 0.67, "PBE0-D3(BJ)": 0.84, "r²SCAN-D4": 0.85, "B2GP-PLYP-D3(BJ)": 0.86}, {"member": "e⁻ + InMe(NiPr2) → InMe + NiPr2⁻", "ωB97M-V": 0.3, "PBE0-D3(BJ)": 0.37, "r²SCAN-D4": 0.38, "B2GP-PLYP-D3(BJ)": 0.34}, {"member": "e⁻ + SeMe(NiPr2) → SeMe + NiPr2⁻", "ωB97M-V": 1.2, "PBE0-D3(BJ)": 1.27, "r²SCAN-D4": 1.08, "B2GP-PLYP-D3(BJ)": 1.23, "CCSD(T)": 1.2}, {"member": "e⁻ + TeMe(NiPr2) → TeMe + NiPr2⁻", "ωB97M-V": 0.92, "PBE0-D3(BJ)": 1.0, "r²SCAN-D4": 0.79, "B2GP-PLYP-D3(BJ)": 0.98, "CCSD(T)": 0.9}], "agreement": {"margin": 0.05, "all methods": {"on_each_member's_sign": {"agree": 6, "disagree": 0}, "on_each_pair's_order": {"agree": 14, "disagree": 1}}, "PBE0-D3(BJ) against ωB97M-V": {"on_each_member's_sign": {"agree": 6, "disagree": 0}, "on_each_pair's_order": {"agree": 15, "disagree": 0}, "mean_difference": 0.107, "mean_absolute_difference_as_percent_of_the_mean_size": 10.8, "mean_absolute_difference_in_changes_between_members_as_percent_of_their_mean_size": 16.0}, "r²SCAN-D4 against ωB97M-V": {"on_each_member's_sign": {"agree": 6, "disagree": 0}, "on_each_pair's_order": {"agree": 14, "disagree": 1}, "mean_difference": 0.0417, "mean_absolute_difference_as_percent_of_the_mean_size": 14.1, "mean_absolute_difference_in_changes_between_members_as_percent_of_their_mean_size": 27.2}, "B2GP-PLYP-D3(BJ) against ωB97M-V": {"on_each_member's_sign": {"agree": 6, "disagree": 0}, "on_each_pair's_order": {"agree": 15, "disagree": 0}, "mean_difference": 0.0967, "mean_absolute_difference_as_percent_of_the_mean_size": 8.4, "mean_absolute_difference_in_changes_between_members_as_percent_of_their_mean_size": 11.1}, "CCSD(T) against ωB97M-V": {"on_each_member's_sign": {"agree": 3, "disagree": 0}, "on_each_pair's_order": {"agree": 3, "disagree": 0}, "mean_difference": 0.0233, "mean_absolute_difference_as_percent_of_the_mean_size": 3.1, "mean_absolute_difference_in_changes_between_members_as_percent_of_their_mean_size": 22.4}}}, {"quantity": "the threshold at 0 K of dissociative ionisation, in eV", "methods_and_checks": ["A threshold is the least energy that an electron has to bring for the parts at rest, with no barrier or resonance calculated, and a negative one means that the step gives out energy. Single points in PySCF, in a triple-zeta basis with diffuse functions (quadruple zeta for CCSD(T)), on ωB97X-D3(BJ) structures, with a shared spin–orbit shift and, unless the value is vertical, zero-point energy. A member may never have been made. Each ion has the lowest form that any start reached. Other isomers weren't searched for, and may lie lower. The check that follows covers only the members that are marked as within it. On 16 measured thresholds of dissociative ionisation (of halomethanes, three hydrides and three carbonyls), ωB97M-V is off by a mean of 0.25 eV (2.1%), which passes the limit of 3% that was set beforehand, as do its trends."], "members": [{"member": "e⁻ + ZnMe(NiPr2) → ZnMe⁺ + NiPr2 + 2 e⁻", "ωB97M-V": 10.36, "PBE0-D3(BJ)": 10.25, "r²SCAN-D4": 10.36, "B2GP-PLYP-D3(BJ)": 10.38}, {"member": "e⁻ + AlMe(NiPr2) → AlMe⁺ + NiPr2 + 2 e⁻", "ωB97M-V": 9.88, "PBE0-D3(BJ)": 9.99, "r²SCAN-D4": 9.97, "B2GP-PLYP-D3(BJ)": 10.04, "CCSD(T)": 10.17}, {"member": "e⁻ + GaMe(NiPr2) → GaMe⁺ + NiPr2 + 2 e⁻", "ωB97M-V": 9.23, "PBE0-D3(BJ)": 9.19, "r²SCAN-D4": 9.22, "B2GP-PLYP-D3(BJ)": 9.36}, {"member": "e⁻ + InMe(NiPr2) → InMe⁺ + NiPr2 + 2 e⁻", "ωB97M-V": 8.44, "PBE0-D3(BJ)": 8.29, "r²SCAN-D4": 8.29, "B2GP-PLYP-D3(BJ)": 8.4}, {"member": "e⁻ + SeMe(NiPr2) → SeMe⁺ + NiPr2 + 2 e⁻", "ωB97M-V": 10.78, "PBE0-D3(BJ)": 10.71, "r²SCAN-D4": 10.54, "B2GP-PLYP-D3(BJ)": 10.78, "CCSD(T)": 10.88}, {"member": "e⁻ + TeMe(NiPr2) → TeMe⁺ + NiPr2 + 2 e⁻", "ωB97M-V": 10.03, "PBE0-D3(BJ)": 9.96, "r²SCAN-D4": 9.75, "B2GP-PLYP-D3(BJ)": 10.02, "CCSD(T)": 10.06}], "agreement": {"margin": 0.05, "all methods": {"on_each_member's_sign": {"agree": 6, "disagree": 0}, "on_each_pair's_order": {"agree": 14, "disagree": 1}}, "PBE0-D3(BJ) against ωB97M-V": {"on_each_member's_sign": {"agree": 6, "disagree": 0}, "on_each_pair's_order": {"agree": 14, "disagree": 0, "too_close_to_tell": 1}, "mean_difference": -0.055, "mean_absolute_difference_as_percent_of_the_mean_size": 0.9, "mean_absolute_difference_in_changes_between_members_as_percent_of_their_mean_size": 9.9}, "r²SCAN-D4 against ωB97M-V": {"on_each_member's_sign": {"agree": 6, "disagree": 0}, "on_each_pair's_order": {"agree": 14, "disagree": 1}, "mean_difference": -0.0983, "mean_absolute_difference_as_percent_of_the_mean_size": 1.3, "mean_absolute_difference_in_changes_between_members_as_percent_of_their_mean_size": 17.8}, "B2GP-PLYP-D3(BJ) against ωB97M-V": {"on_each_member's_sign": {"agree": 6, "disagree": 0}, "on_each_pair's_order": {"agree": 14, "disagree": 0, "too_close_to_tell": 1}, "mean_difference": 0.0433, "mean_absolute_difference_as_percent_of_the_mean_size": 0.6, "mean_absolute_difference_in_changes_between_members_as_percent_of_their_mean_size": 9.4}, "CCSD(T) against ωB97M-V": {"on_each_member's_sign": {"agree": 3, "disagree": 0}, "on_each_pair's_order": {"agree": 2, "disagree": 1}, "mean_difference": 0.14, "mean_absolute_difference_as_percent_of_the_mean_size": 1.4, "mean_absolute_difference_in_changes_between_members_as_percent_of_their_mean_size": 28.9}}}, {"quantity": "the threshold at 0 K of dissociative attachment, with the electron on what remains, in eV", "methods_and_checks": ["A threshold is the least energy that an electron has to bring for the parts at rest, with no barrier or resonance calculated, and a negative one means that the step gives out energy. Single points in PySCF, in a triple-zeta basis with diffuse functions (quadruple zeta for CCSD(T)), on ωB97X-D3(BJ) structures, with a shared spin–orbit shift and, unless the value is vertical, zero-point energy. A member may never have been made. Each ion has the lowest form that any start reached. Other isomers weren't searched for, and may lie lower. Thresholds of attachment aren't checked against measurements."], "members": [{"member": "e⁻ + ZnMe(NiPr2) → ZnMe⁻ + NiPr2", "ωB97M-V": 2.3, "PBE0-D3(BJ)": 2.2, "r²SCAN-D4": 2.18, "B2GP-PLYP-D3(BJ)": 2.38}, {"member": "e⁻ + InMe(NiPr2) → InMe⁻ + NiPr2", "ωB97M-V": 0.93, "PBE0-D3(BJ)": 0.78, "r²SCAN-D4": 0.73, "B2GP-PLYP-D3(BJ)": 0.97}, {"member": "e⁻ + SeMe(NiPr2) → SeMe⁻ + NiPr2", "ωB97M-V": 0.28, "PBE0-D3(BJ)": 0.27, "r²SCAN-D4": 0.08, "B2GP-PLYP-D3(BJ)": 0.32, "CCSD(T)": 0.29}, {"member": "e⁻ + TeMe(NiPr2) → TeMe⁻ + NiPr2", "ωB97M-V": 0.04, "PBE0-D3(BJ)": 0.03, "r²SCAN-D4": -0.16, "B2GP-PLYP-D3(BJ)": 0.12, "CCSD(T)": 0.06}], "agreement": {"margin": 0.05, "all methods": {"on_each_member's_sign": {"agree": 3, "disagree": 1}, "on_each_pair's_order": {"agree": 6, "disagree": 0}}, "PBE0-D3(BJ) against ωB97M-V": {"on_each_member's_sign": {"agree": 3, "disagree": 0, "too_close_to_tell": 1}, "on_each_pair's_order": {"agree": 6, "disagree": 0}, "mean_difference": -0.0675, "mean_absolute_difference_as_percent_of_the_mean_size": 7.6, "mean_absolute_difference_in_changes_between_members_as_percent_of_their_mean_size": 6.9}, "r²SCAN-D4 against ωB97M-V": {"on_each_member's_sign": {"agree": 3, "disagree": 0, "too_close_to_tell": 1}, "on_each_pair's_order": {"agree": 6, "disagree": 0}, "mean_difference": -0.18, "mean_absolute_difference_as_percent_of_the_mean_size": 20.3, "mean_absolute_difference_in_changes_between_members_as_percent_of_their_mean_size": 3.2}, "B2GP-PLYP-D3(BJ) against ωB97M-V": {"on_each_member's_sign": {"agree": 3, "disagree": 0, "too_close_to_tell": 1}, "on_each_pair's_order": {"agree": 6, "disagree": 0}, "mean_difference": 0.06, "mean_absolute_difference_as_percent_of_the_mean_size": 6.8, "mean_absolute_difference_in_changes_between_members_as_percent_of_their_mean_size": 2.2}, "CCSD(T) against ωB97M-V": {"on_each_member's_sign": {"agree": 1, "disagree": 0, "too_close_to_tell": 1}, "on_each_pair's_order": {"agree": 1, "disagree": 0}, "mean_difference": 0.015, "mean_absolute_difference_as_percent_of_the_mean_size": 9.4, "mean_absolute_difference_in_changes_between_members_as_percent_of_their_mean_size": 4.2}}}]}